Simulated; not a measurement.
{"subject": "InP with Pb on 1.56% of the In sites (3.1×10²⁰ cm⁻³)", "series": ["Dopants on 1.56% of the In sites of InP (3.1×10²⁰ cm⁻³)", "Pb on In in InP"], "host": {"name": "InP", "space_group": "F-43m", "conventional_vectors_ang": {"a": [5.886, 0.0, 0.0], "b": [0.0, 5.886, 0.0], "c": [0.0, 0.0, 5.886]}, "about": "Its lattice was relaxed beforehand in our DFT code, with r²SCAN+rVV10.", "conduction_edge_at": "Γ", "valence_edge_at": "Γ"}, "cell": {"about": "One neutral dopant in a periodic cell with the undoped lattice, so the dopants form an ordered array, all of them substitutional, with no pairs, clusters or compensating defects. It doesn't show whether so much can be dissolved, or how much of it would be active in a real sample. In particular, one neutral dopant can't form a negative DX centre by taking another's electron.", "formula": "In63P64Pb", "nearest_dopants_apart_ang": 16.6, "vectors_ang": [[0.0, 11.771, 11.771], [11.771, 0.0, 11.771], [11.771, 11.771, 0.0]]}, "structure": {"method": "r²SCAN in VASP 6.6.1 (our patched build), on a k-mesh of 3×3×3, through Γ, with our own optimiser. PBEsol first relaxed 6 starts with no symmetry in a cell of 64 atoms: the dopant on its site, with its neighbours moved out or in, with a bond broken in either of two ways, and shaken. r²SCAN then relaxed the lowest few there, each with the symmetry that it nearly had, and the best once more with no symmetry and a bond stretched. The lowest, and up to three others that might be lower at this concentration, were then relaxed in this cell. A form with less symmetry is taken only if it's lower by about 0.03 eV. In r²SCAN, a dopant whose valence differs from the replaced atom's began with a moment, and unless one is given lost it, or was lower without it. A hybrid's own relaxation, which wasn't run, might trap a carrier that this leaves free.", "site": "In site, beside 4 P", "point_group": "-43m", "keeps_the_site's_symmetry": true, "dopant's_move_ang": 0.0, "bonds_ang": ["P 2.697", "P 2.697", "P 2.697", "P 2.697"], "moment_bohr_magnetons": 0.92, "the_replaced_atom's_bonds_ang": ["P 2.549", "P 2.549", "P 2.549", "P 2.549"], "atoms_near_the_dopant_ang": ["Pb 0.000 0.000 0.000", "P 1.557 -1.557 -1.557", "P -1.557 1.557 -1.557", "P -1.557 -1.557 1.557", "P 1.557 1.557 1.557", "In 2.968 2.968 -0.004", "In -2.968 -2.968 -0.004", "In 2.968 -0.004 2.968", "In 0.004 -2.968 2.968", "In -2.968 -0.004 -2.968", "In 0.004 2.968 -2.968", "In -0.004 2.968 2.968", "In -2.968 0.004 2.968", "In -2.968 2.968 0.004", "In -0.004 -2.968 -2.968", "In 2.968 0.004 -2.968", "In 2.968 -2.968 0.004"]}, "lattice_strain": {"method": "r²SCAN in VASP 6.6.1 (our patched build): the doped cell's stress, less the undoped cell's and corrected for the plane waves' cutoff and the forces left on its atoms, over the host's stiffness. This is the strain that would free the cell, to first order, averaged over the dopant's orientations. It includes the free carriers' own effect. The bands below are at the undoped lattice, and the gap's further change is the undoped host's under this strain, in r²SCAN.", "known_error": "Against measured lattices, for 17 dopants in Si, Ge, diamond, GaAs, GaSb and two oxides, the median error in the strain over the dopants' density was 0.25 Å³, or 9%, with every sign right, which passed our check. In those oxides, Nb's in SrTiO₃ was 1% too large, and Sn's in In₂O₃ 37% too small. It has no layered host.", "mean_linear_strain_percent": 0.126, "linear_strain_over_the_dopants'_density_ang3": 4.12, "gap's_further_change_eV": -0.022}, "bands": {"method": "Each method is a self-consistent run in VASP 6.6.1 (our patched build) on the structure above, with a Gaussian smearing of 0.08 eV and no spin–orbit coupling. Our own script unfolds its orbitals by projecting them on the host's Bloch states. A doped cell's band edge is where most of the weight of the host's edge state has gone, so the dopant's own states may lie in the gap beyond it. Where the dopant splits degenerate states, an edge or valley is the mean of those that fold onto one k-point of the cell. Changes are from the same cell with no dopant, and an edge's own shift is against the mean potential at the cores of the host's atoms beyond the dopant's neighbours. A share on an atom is that of the weight within all the atoms' spheres. Carriers count as free where over half of their orbital (or 35%, if that gives a whole number of them) lies on the host's few states nearest the edge, or nearly all on its nearest dozen, and the edge itself holds some. Two filled orbitals that share one such state evenly count as one. The plane waves reach 330 eV, with the PAW files In_d_GW, P_GW and Pb_d_GW. Levels are from the doped cell's valence edge, and their ranges are over the k-points that were run. The dopant's own are the states with over a quarter of their weight on it, within the energies that were looked at. For these levels, an edge that isn't well defined is taken as the undoped cell's, aligned by the potential at the cores, or, in a cell with no free carriers or partly filled band, as its lowest empty level, if that is higher.", "known_error": "Which of a dopant's carriers are bound, and its own levels, weren't checked against measurements, and one dopant in a cell can't be a mixture of charge states. Mo on 6.25% of In₂O₃'s In sites has no free electrons here in HSE06, though measured Mo-doped films have 2 to 5×10²⁰ cm⁻³. In our tests on F in ZnO and Al in Si, a cutoff of 620 eV with finer grids moved the meta-GGAs' change of gap, Fermi level and mass by at most 1%. For Al in 54 atoms of Si, a finer k-mesh moved HSE06's by 3%, 1% and under 1%. The array's shape matters. For 147 dopants in two shapes of cell, scaled to one concentration, r²SCAN's change of gap differed by a median of 0.012 eV (28% of it), and for one in ten by over 0.04 eV, or more than its own size. ", "r²SCAN, a meta-GGA": {"k_mesh": "3×3×3, through Γ", "spin": "It was started with a moment, and the array's moments are all parallel. An edge's level is the two spins' mean.", "outcome": "It gives no free carriers.", "moment_bohr_magnetons": {"cell": 0.92, "in_the_dopant's_sphere": 0.13, "in_its_neighbours'": 0.4}, "conduction_edge": {"note": "It isn't well defined, since the dopant spreads its weight over levels that lie well apart.", "split_in_the_minority_spin_between": [{"shift_eV": -0.148, "weight_percent": 66}, {"shift_eV": 0.209, "weight_percent": 33}]}, "valence_edge": {"shift_eV": -0.004, "weight_kept_percent": 100, "on_the_dopant_percent": 0.3, "minority_spin_over_majority_eV": 0.01}, "gap_between_the_cell's_filled_and_empty_bands_at_the_k_points_run_eV": -0.15, "conduction_band_at_the_level_that_one_electron_for_each_dopant_would_reach": {"slope_over_the_undoped_band's": 0.99, "at_each_pair_of_k_points": [0.98, 0.98, 1.0, 0.98], "with_only_the_seven_nearest_put_down_to_the_array": 0.98, "with_the_array's_own_slowing": 0.96, "weight_kept_percent": 89, "on_the_dopant_percent": 0.4, "on_the_replaced_atom_when_undoped_percent": 0.9}, "impurity_bands_in_the_gap": [{"spin": "majority", "mean_eV": 1.02, "range_eV": [0.69, 1.08], "filled_percent": 95, "on_the_dopant_percent": 26, "on_its_neighbours_percent": 48, "can_hold_electrons": 1}], "dopant's_own_levels": [{"shell": "s", "lies": "in the gap", "spin": "majority", "mean_eV": 1.03, "range_eV": [0.95, 1.08], "filled_percent": 95, "on_the_dopant_percent": 26}], "energies_looked_at_eV": [-1.1, 3.3], "notes": ["The cell's own gap is negative, as its filled and empty bands overlap."]}, "TASK, a meta-GGA made for band gaps": {"k_mesh": "3×3×3, through Γ", "spin": "It was started with a moment, and the array's moments are all parallel. An edge's level is the two spins' mean.", "outcome": "It gives no free carriers.", "moment_bohr_magnetons": {"cell": 0.96, "in_the_dopant's_sphere": 0.16, "in_its_neighbours'": 0.46}, "conduction_edge": {"note": "It isn't well defined, since the dopant spreads its weight over levels that lie well apart.", "split_in_the_minority_spin_between": [{"shift_eV": -0.503, "weight_percent": 19}, {"shift_eV": 0.069, "weight_percent": 80}]}, "valence_edge": {"shift_eV": -0.002, "weight_kept_percent": 100, "on_the_dopant_percent": 0.3, "minority_spin_over_majority_eV": 0.015}, "gap_between_the_cell's_filled_and_empty_bands_at_the_k_points_run_eV": 0.092, "conduction_band_at_the_level_that_one_electron_for_each_dopant_would_reach": {"slope_over_the_undoped_band's": 0.99, "at_each_pair_of_k_points": [0.98, 0.98, 1.01, 0.99], "with_only_the_seven_nearest_put_down_to_the_array": 0.99, "with_the_array's_own_slowing": 0.97, "weight_kept_percent": 91, "on_the_dopant_percent": 0.3, "on_the_replaced_atom_when_undoped_percent": 0.8}, "impurity_bands_in_the_gap": [{"spin": "majority", "mean_eV": 1.17, "range_eV": [0.93, 1.22], "filled_percent": 98, "on_the_dopant_percent": 28, "on_its_neighbours_percent": 51, "can_hold_electrons": 1}, {"spin": "minority", "mean_eV": 1.58, "range_eV": [1.31, 1.64], "filled_percent": 2, "on_the_dopant_percent": 28, "on_its_neighbours_percent": 49, "can_hold_electrons": 1}], "dopant's_own_levels": [{"shell": "s", "lies": "in the gap", "spin": "majority", "mean_eV": 1.17, "range_eV": [0.93, 1.22], "filled_percent": 98, "on_the_dopant_percent": 28}, {"shell": "s", "lies": "in the gap", "spin": "minority", "mean_eV": 1.59, "range_eV": [1.51, 1.64], "filled_percent": 0, "on_the_dopant_percent": 28}], "energies_looked_at_eV": [-1.1, 3.8]}, "LAK, a meta-GGA made for gaps and bonding": {"k_mesh": "3×3×3, through Γ", "spin": "It was started with a moment, and the array's moments are all parallel. An edge's level is the two spins' mean.", "outcome": "It gives no free carriers.", "moment_bohr_magnetons": {"cell": 0.98, "in_the_dopant's_sphere": 0.16, "in_its_neighbours'": 0.47}, "conduction_edge": {"note": "It isn't well defined, since the dopant spreads its weight over levels that lie well apart.", "split_in_the_minority_spin_between": [{"shift_eV": -0.259, "weight_percent": 39}, {"shift_eV": 0.119, "weight_percent": 60}]}, "valence_edge": {"shift_eV": -0.002, "weight_kept_percent": 100, "on_the_dopant_percent": 0.3, "minority_spin_over_majority_eV": 0.012}, "gap_between_the_cell's_filled_and_empty_bands_at_the_k_points_run_eV": 0.157, "conduction_band_at_the_level_that_one_electron_for_each_dopant_would_reach": {"slope_over_the_undoped_band's": 0.99, "at_each_pair_of_k_points": [0.98, 0.98, 1.0, 0.98], "with_only_the_seven_nearest_put_down_to_the_array": 0.98, "with_the_array's_own_slowing": 0.97, "weight_kept_percent": 91, "on_the_dopant_percent": 0.3, "on_the_replaced_atom_when_undoped_percent": 0.9}, "impurity_bands_in_the_gap": [{"spin": "majority", "mean_eV": 1.13, "range_eV": [0.89, 1.18], "filled_percent": 99, "on_the_dopant_percent": 28, "on_its_neighbours_percent": 50, "can_hold_electrons": 1}], "dopant's_own_levels": [{"shell": "s", "lies": "in the gap", "spin": "majority", "mean_eV": 1.13, "range_eV": [0.89, 1.18], "filled_percent": 99, "on_the_dopant_percent": 28}, {"shell": "s", "lies": "in the conduction band", "spin": "minority", "mean_eV": 1.67, "range_eV": [1.58, 1.72], "filled_percent": 0, "on_the_dopant_percent": 27}], "energies_looked_at_eV": [-1.0, 3.7]}, "no_result": {"HSE06": "It wasn't run in this cell."}, "agreement": "The methods agree on the number of free carriers."}, "run_times": ["PBEsol relaxation of a doped cell in VASP, 6 runs (64 atoms): 216 to 462 s each on 8 vCPUs (AMD EPYC, Intel Xeon).", "r²SCAN relaxation of a doped cell in VASP, 3 runs (64 to 128 atoms): 486 to 4,744 s each on 32 vCPUs (AMD EPYC).", "r²SCAN bands of the doped cell in VASP (128 atoms): 7,768 s on 32 vCPUs (AMD EPYC).", "r²SCAN bands of the undoped cell in VASP (128 atoms): 4,084 s on 32 vCPUs (AMD EPYC).", "TASK bands of the doped cell in VASP (128 atoms): 6,982 s on 32 vCPUs (AMD EPYC).", "TASK bands of the undoped cell in VASP (128 atoms): 3,160 s on 32 vCPUs (AMD EPYC).", "LAK bands of the doped cell in VASP (128 atoms): 5,405 s on 32 vCPUs (AMD EPYC).", "LAK bands of the undoped cell in VASP (128 atoms): 3,393 s on 32 vCPUs (AMD EPYC).", "r²SCAN stress of the doped cell in VASP (128 atoms): 6,443 s on 32 vCPUs (Intel Xeon).", "r²SCAN stress of the undoped cell in VASP (128 atoms): 2,832 s on 32 vCPUs (AMD EPYC)."]}